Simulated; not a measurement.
{"formula": "TiIrAuZn", "space_group": "P4mm", "property": "relaxed structure and formation energy", "method": {"name": "r²SCAN", "program": "dft", "known_error": "On alloys and other crystals with few anions or none in our tests, it missed measured formation enthalpies by 0.05 eV per atom and volumes by 1.5% on average. Its competing phases and elements may have used any of our builds. Put on one zero, their energies agreed within 0.13 meV per atom in nine of ten, but about one magnetic run in fifty ended in another state."}, "notes": ["A learned potential took the relaxation's first steps, and DFT finished it. No distortion of lower symmetry was looked for, except any that an order of spins or orbitals brings, so the crystal may be unstable against one.", "The values with spin–orbit coupling rest on a further run, with no atom moved. All the others leave it out.", "The hull is built from a list of measured and predicted phases of these elements, in the same method. Most of those were relaxed by a learned potential and then loosely by DFT, which in a few left the potential's cell as it was.", "In our tests the cohesive energies of 22 transition metals missed by 0.4 eV per atom on average, and a compound carries its elements' errors in proportion.", "The states at the Fermi level are averaged over about 0.1 eV.", "The formation energy is relative to ω-Ti (lower in r²SCAN than its usual form), fcc Ir, fcc Au and hcp Zn.", "Our list of phases has no other structure of this formula, so none was compared."], "values": {"formation_energy_eV_per_atom": -0.546, "energy_above_hull_meV_per_atom": 53, "cohesive_energy_eV_per_atom": 4.72, "band_gap_eV": 0.0, "states_at_fermi_level_per_eV_per_atom": 0.49, "unenhanced_sommerfeld_coefficient_mJ_per_K2_per_mol_of_atoms": 1.15, "density_g_per_cm3": 13.63, "volume_Å3_per_atom": 15.3, "magnetic_order": "none", "formation_energy_with_spin_orbit_eV_per_atom": -0.548, "band_gap_with_spin_orbit_eV": 0.0, "states_at_fermi_level_with_spin_orbit_per_eV_per_atom": 0.48, "dimensions_of_bonding": 3, "is_polar": true, "nearest_neighbours_Å": {"Ti–Ir": 2.61, "Ir–Zn": 2.67, "Au–Zn": 2.75}, "neighbours": {"Ti": "4 Ir at 2.61 Å, 4 Au at 2.89 Å and 4 Ti at 2.95 Å", "Ir": "4 Ti at 2.61 Å, 4 Zn at 2.67 Å and 4 Ir at 2.95 Å [distorted cuboctahedron]", "Au": "4 Zn at 2.75 Å, 4 Ti at 2.89 Å and 4 Au at 2.95 Å [cuboctahedron]", "Zn": "4 Ir at 2.67 Å, 4 Au at 2.75 Å and 4 Zn at 2.95 Å"}, "shortest_distances_of_other_pairs_Å": {"Ti–Zn": 3.23, "Ir–Au": 3.46}, "lowest_mixture_of_other_formulas": [{"formula": "TiIr2Zn", "space_group": "Fm-3m", "share_of_atoms": 0.4, "formation_energy_eV_per_atom": -0.801, "structure_is_from": "the Materials Project"}, {"formula": "TiAu2", "space_group": "Cmcm", "share_of_atoms": 0.3, "formation_energy_eV_per_atom": -0.489, "structure_is_from": "our own calculations"}, {"formula": "AuZn3", "space_group": "Pm-3n", "share_of_atoms": 0.2, "formation_energy_eV_per_atom": -0.18, "structure_is_from": "the Materials Project"}, {"formula": "TiIr", "space_group": "Cmmm", "share_of_atoms": 0.1, "formation_energy_eV_per_atom": -0.957, "structure_is_from": "OQMD"}], "energy_above_that_mixture_meV_per_atom": 53}, "structure": {"cell": {"a": 2.95, "c": 7.034}, "sites": [["Ti", "1a", 0, 0, 0], ["Ir", "1b", 0.5, 0.5, 0.2225], ["Au", "1b", 0.5, 0.5, 0.7149], ["Zn", "1a", 0, 0, 0.4598]], "relaxed_in": "r²SCAN", "before_relaxation": {"source": "a calculated one from the Alexandria database", "space_group": "P4mm", "cell": {"a": 2.958, "c": 7.186}, "sites": [["Ti", "1a", 0, 0, 0], ["Ir", "1b", 0.5, 0.5, 0.2207], ["Au", "1b", 0.5, 0.5, 0.7177], ["Zn", "1a", 0, 0, 0.4585]]}}, "notes_on_the_results": {"notes": ["No lower state came from starting with parallel or opposed spins."]}, "run_times": {"relaxation_and_ground_state": ["The learned potential PET-MAD, first guess at the structure, which DFT may not use (4 atoms): 12 s on 4 vCPUs (AMD EPYC).", "r²SCAN single point, 9 runs: from 9 s (4 atoms, 144 k-points, spin-polarised) to 36 s (8 atoms, 288 k-points, spin-polarised, light settings) on 4 vCPUs (Intel Xeon), summing to 3.0 min.", "r²SCAN relaxation (4 atoms, 588 k-points, 5 steps): 23 s on 4 vCPUs (Intel Xeon).", "r²SCAN relaxation (4 atoms, 3,388 k-points, 6 steps): 12 s on 16 vCPUs (AMD EPYC).", "r²SCAN single point with band energies (4 atoms, 726 k-points, bands at 325 k-points): 28 s on 4 vCPUs (Intel Xeon).", "r²SCAN single point with density of states (4 atoms, 2,250 k-points): 29 s on 4 vCPUs (Intel Xeon).", "r²SCAN+SOC single point with density of states (4 atoms, 2,250 k-points): 18 s on 16 vCPUs (AMD EPYC).", "Together these used 26 vCPU-minutes."]}}